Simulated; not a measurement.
{"formula": "Ba2NiIrSi2", "space_group": "P-4m2", "property": "orbital make-up of the electronic states", "method": {"name": "r²SCAN+rVV10, with Löwdin's projections of the states", "program": "our DFT code", "known_error": "In our tests on 61 crystals, our DFT code and VASP agreed within 0.05 eV on a centre and 1 point on a share nine times in ten, but another choice of orbitals often changes a share by 10 to 60% of itself, and typically moves a centre by 0.1 eV, or by 0.3 for an early metal's d and 0.7 for a metal's p."}, "notes": ["Our DFT code projects the states on free atoms' orbitals, made orthogonal by Löwdin's method, and our own script averages over energy, so counts and shares are approximate.", "A shell's centre is the mean energy of the middle 80% of its filled states, over all its element's atoms, and its marks are the means around their 10% and 90% points. Its count includes its share of the bonds, so a formally empty shell has one too.", "Energies are from the Fermi level, and states are counted down to −12 eV, or −17 for Ba 5p and Si 3p. A shell may have gaps between its marks, so its centre is a mean and needn't be a level. Weight in a distant band can pull a mark far out, and the centre too.", "Densities of states are of both spins, and are converged to about 5%, except beside narrow peaks and in dips. Those at the Fermi level are averaged over about 0.1 eV, so beside a steep edge they take in its tail.", "The rest of the states lies in shells that aren't named, such as most elements' outer s, or in no orbital, as between the atoms. Most metals' empty p shells aren't projected on, so their neighbours' counts and shares take in part of that weight.", "The empty d shell of Ba is projected on for the shares, and not for the counts.", "The d shell of Ba is wide enough to take in part of the neighbours' states, so its weight at the Fermi level can be too high.", "These states are calculated without spin–orbit coupling, which would split Ba 5p and Ir 5d."], "structure": {"cell": {"a": 3.964, "c": 10.193}, "sites": [["Ba", "2g", 0, 0.5, 0.2952], ["Ni", "1a", 0, 0, 0], ["Ir", "1b", 0.5, 0.5, 0], ["Si", "2g", 0, 0.5, 0.8773]], "relaxed_in": "r²SCAN+rVV10", "starting_structure": "a calculated one from the Open Quantum Materials Database"}, "values": {"filled_shells": {"Ba 5p": {"electrons_per_atom": 6.0, "centre_eV": -14.05, "lower_mark_eV": -14.4, "upper_mark_eV": -13.6}, "Ni 3d": {"electrons_per_atom": 8.9, "centre_eV": -2.5, "lower_mark_eV": -4.1, "upper_mark_eV": -1.5}, "Ir 5d": {"electrons_per_atom": 8.2, "centre_eV": -3.75, "lower_mark_eV": -6.1, "upper_mark_eV": -1.6}, "Si 3p": {"electrons_per_atom": 3.3, "centre_eV": -3.32, "lower_mark_eV": -6.5, "upper_mark_eV": -0.8}}, "states_at_the_fermi_level_per_eV_per_atom": 0.44, "mean_states_per_eV_per_atom_in_ranges_from_the_fermi_level": {"−1.5 to 0 eV": 0.51, "−0.3 to 0 eV": 0.41, "0 to 0.3 eV": 0.66, "0 to 1.5 eV": 0.64}, "shares_at_the_fermi_level_percent": {"Ba 5d": 35, "Ni 3d": 19, "Si 3p": 19, "Ir 5d": 15, "the rest": 12}, "states_at_the_fermi_level_per_eV_per_atom_of_its_element": {"Ba 5d": 0.46, "Ni 3d": 0.51, "Ir 5d": 0.4, "Si 3p": 0.24}}, "ground_state": {"method": "r²SCAN+rVV10", "program": "our DFT code", "energy_above_hull_meV_per_atom": 21, "magnetic_order": "none"}, "notes_on_the_results": {"notes": ["Within 1.5 eV of the Fermi level the density of states, per eV and atom and averaged over about 0.1 eV, is highest (0.94) at the upper end of that range. Within 1.5 eV of the Fermi level it is lowest (0.28) at −0.85 eV."]}, "run_times": {"this_property": ["Our DFT code, r²SCAN+rVV10 single point with density of states, 2 runs (6 atoms, 324 k-points, 2,023-point k-mesh for the density of states): 17 to 21 s each on 16 vCPUs (AMD EPYC).", "Of these, the runs added for the analysis of the shells (methods run: r²SCAN+rVV10) used 4.5 vCPU-minutes.", "Of these, the runs added for the analysis of the Fermi level (methods run: r²SCAN+rVV10) used 5.6 vCPU-minutes.", "A calculation may also rest on runs that weren't added for it."]}}